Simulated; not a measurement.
{"formula": "Cs2NpO2F4", "space_group": "C2/m", "property": "refractive index and optical absorption", "method": {"name": "r²SCAN by independent particles, moved to HSE06's gap, without excitons, local fields, phonons or spin–orbit coupling", "program": "dft", "known_error": "We have no test on magnets, and in our tests on 54 other crystals with direct gaps over 1.2 eV, it missed the refractive index measured below the gap by 3% on average."}, "notes": ["Spin–orbit coupling, which is left out, splits a partly filled f shell, and may change the gap and this spectrum markedly.", "The onsets share the error of HSE06's gap. We have no test on such magnets, and in our tests on four magnetic dioxides of actinides HSE06 missed the measured gap by 0.3 eV on average.", "Coordinates of k are in the reciprocal axes of the conventional cell.", "The remaining notes are on the crystal's structure and ground state.", "A partly filled 5f shell has several states in r²SCAN, and a calculation can end in one that is up to 0.1 eV per atom above the lowest, with another gap and another ranking of the magnetic orders.", "The ground state's moments on neptunium are the spins alone, without the orbital moments that spin–orbit coupling brings. The real moments on neptunium, and their order, may be quite different, or they may vanish.", "r²SCAN puts the filled 5f levels of neptunium too high and the empty ones too low, so the real gap may be much wider than r²SCAN's, as it was by 1.5 to 2 eV in our tests of three dioxides.", "With spin–orbit coupling a gap in r²SCAN is usually too narrow, so it needn't be nearer the real one than the gap without.", "r²SCAN can choose the wrong magnetic order, or give one to a crystal that really has none."], "caution": "Some of these results are doubtful; see the notes after them.", "values": {"refractive_index_at_long_wavelengths": 1.59, "electronic_permittivity": 2.54, "refractive_index_at_589_nm": 1.61, "refractive_index_at_589_nm_by_polarisation": {"at 34° from c": 1.55, "along b": 1.57, "at 35° from a": 1.7}, "birefringence_at_long_wavelengths": 0.144, "birefringence_at_589_nm": 0.149, "abbe_number": 65, "onset_of_direct_absorption_at_1_per_μm_eV": 6.48, "onset_above_band_gap_eV": 2.25, "onset_of_direct_absorption_at_10_per_μm_eV": 6.63, "direct_absorption_at_589_nm_per_μm": 0, "efficiency_of_an_ideal_solar_cell_0.5_μm_thick_by_direct_absorption_percent": 0.0}, "structure": {"cell": {"a": 11.015, "b": 6.635, "c": 4.999, "beta": 91.55}, "sites": [["Cs", "4i", 0.3366, 0, 0.6981], ["Np", "2a", 0, 0, 0], ["O", "4i", 0.1308, 0, 0.2212], ["F", "8j", 0.0857, 0.242, 0.7773]], "relaxed_in": "r²SCAN", "starting_structure": "a calculated one from the Alexandria database"}, "ground_state": {"method": "r²SCAN", "program": "dft", "energy_above_hull_meV_per_atom": 0, "magnetic_order": "ferromagnetic", "kind_of_order_is_decided_in_this_method": false}, "notes_on_the_results": {"notes": ["Every transition is moved up by 2.52 eV, which makes the least direct gap 4.23 eV, as in HSE06. That is also its band gap.", "The transition across r²SCAN's least direct gap, at the zone-boundary point k = (0.5, 0.5, 0), is forbidden or nearly so: its Kane energy 2|p|²/m is under 0.01 eV. No transition at that point up to 3.0 eV higher has a mean Kane energy of 1 eV.", "Direct absorption that is under 1 per μm, but can still matter in a thick piece, begins at the least direct gap of 4.23 eV.", "Some polarisation reaches 1 per μm at 6.46 eV, and each has done so by 6.85 eV. But they don't all reach it at once until 7.06 eV.", "Up to 11 eV, the mean ε₂, smoothed by 0.1 eV, has 7 peaks, of which the lowest in energy and the most prominent are 1.1 at 6.7 eV, 2.2 at 8.1 eV, 3.1 at 8.6 eV and 1.1 at 10.2 eV.", "The shift exceeds the gap that it corrects, so the strength of the absorption near the edge is uncertain. Where that absorption is strong, the index is uncertain too, even at long wavelengths. In a magnet one shift for all transitions is crude, and those within an ion's own shell, which colour many such crystals, are missing. With Np, spin–orbit coupling could lower the edge by anything from almost nothing to about 1.2 eV, and no value from this spectrum is corrected for that. If p, d or f levels of Np form a band edge, spin–orbit coupling mixes them, which can brighten a weak or forbidden transition, though not one that parity forbids, and can shrink the spread between polarisations. r²SCAN misplaces the f levels of Np, so the transitions from or to them are unreliable.", "The remaining notes are on the crystal's structure and ground state.", "The magnetic order is undecided, since the lowest states are too close to rank with confidence."]}, "run_times": {"this_property": ["HSE06 single point with band energies, 2 runs (9 atoms, 50 k-points, bands at 5 k-points, spin-polarised): 1.8 to 2.3 min each on 16 vCPUs (AMD EPYC).", "PBEsol+U single point, 2 runs (9 atoms, 18 k-points, spin-polarised): 8 to 9 s each on 4 vCPUs (Intel Xeon).", "PBEsol+U search for the lowest filling of the orbitals (9 atoms, 18 k-points, spin-polarised, light settings): 18 s on 4 vCPUs (Intel Xeon).", "r²SCAN single point with independent-particle optics, 2 runs (9 atoms, 240 k-points, spin-polarised): 38 s (1 k-point for the optics, 28 empty bands) and 3.8 min (48 empty bands, k·p interpolation between the k-points) on 16 vCPUs.", "Together these used 2.3 vCPU-hours."]}}